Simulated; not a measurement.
{"formula": "Sr2(CN2)F2", "space_group": "P-3m1", "property": "phonon spectrum", "method": {"name": "harmonic phonons by finite displacements in r²SCAN", "program": "The DFT code for the forces and phonopy 4.13 for the interpolation, with our own scripts for the force constants and sums", "known_error": "In our tests of r²SCAN on insulators without moments, the highest optical frequency at Γ, without any longitudinal shift, was typically 1.3% from the measured one (91 crystals) and the entropy at 298 K 1.2% (62), with nine in ten within about 6 and 4%, but one soft polar mode was 30% too low."}, "notes": ["The force constants are from frozen waves at 8 distinct wavevectors, on a superlattice that is at least 16 Å across.", "The LO–TO splitting is from Born charges and ε∞ found by perturbation theory with r²SCAN.", "The optical frequencies at Γ are without the shift of the longitudinal modes.", "The sums over the modes are given whether or not the crystal survives to each temperature, and leave out anharmonicity and thermal expansion.", "An instability between the calculated wavevectors could be missed, as could a weak one to a uniform strain.", "The Debye temperature is that of a Debye spectrum with the same mean frequency, and can lie far from the usual one, which rests on the sound waves.", "The dispersion's lines are in the reciprocal axes of the conventional cell, and run from Γ up to the wave that doubles the primitive cell. A point with * is interpolated, which is least sure for the lowest branches, and can make a real mode imaginary. At ζ = 0 the longitudinal modes have their shift for that direction.", "The remaining notes are on the crystal's structure and ground state.", "The gap in r²SCAN is typically 20 to 30% too narrow, by our tests."], "caution": "Some of these results are doubtful; see the notes after them.", "structure": {"cell": {"a": 4.032, "c": 8.355}, "sites": [["Sr", "2d", "1/3", "2/3", 0.2963], ["C", "1a", 0, 0, 0], ["N", "2c", 0, 0, 0.1472], ["F", "2d", "1/3", "2/3", 0.5962]], "relaxed_in": "r²SCAN", "starting_structure": "a calculated one, made by putting other elements into a structure from the Materials Project or the Crystallography Open Database and relaxing it with the learned potential PET-OMat"}, "values": {"has_imaginary_modes": null, "highest_frequency_cm-1": 2185, "optical_frequencies_at_gamma_cm-1": [69, 69, 189, 211, 211, 216, 229, 229, 236, 236, 274, 274, 284, 291, 663, 663, 1303, 2120], "highest_longitudinal_frequency_at_gamma_cm-1": 2185, "frequencies_at_zone_boundary_cm-1": {"A": [13, 13, 67, 67, 108, 123, 211, 211, 226, 226, 240, 240, 272, 272, 281, 293, 365, 663, 663, 1303, 2185], "L": [86, 89, 114, 122, 167, 191, 196, 198, 204, 221, 228, 233, 244, 278, 288, 317, 331, 665, 672, 1302, 2037], "M": [92, 100, 110, 117, 163, 189, 192, 205, 208, 210, 224, 240, 264, 269, 277, 305, 343, 665, 672, 1302, 2037]}, "dispersion_cm-1": {"(ζ, 0, 0)": {"ζ = 0": [0, 0, 0, 69, 69, 189, 211, 216, 228, 229, 229, 236, 274, 274, 283, 291, 349, 663, 669, 1303, 2120], "ζ = 1/8*": [21, 33, 62, 77, 92, 181, 211, 213, 222, 225, 232, 238, 266, 274, 287, 297, 347, 663, 669, 1303, 2106], "ζ = 1/4": [53, 62, 93, 119, 130, 161, 206, 211, 211, 218, 227, 239, 263, 276, 281, 313, 342, 664, 670, 1303, 2074], "ζ = 3/8*": [82, 83, 106, 134, 157, 169, 193, 207, 210, 211, 224, 240, 263, 274, 277, 312, 341, 664, 671, 1302, 2047], "ζ = 1/2": [92, 100, 110, 117, 163, 189, 192, 205, 208, 210, 224, 240, 264, 269, 277, 305, 343, 665, 672, 1302, 2037]}, "(ζ, ζ, 0)": {"ζ = 0": [0, 0, 0, 69, 69, 189, 211, 216, 228, 229, 229, 236, 274, 274, 283, 291, 349, 663, 669, 1303, 2120], "ζ = 1/6*": [61, 79, 107, 131, 136, 155, 202, 206, 206, 222, 233, 234, 262, 278, 279, 320, 336, 664, 670, 1302, 2064], "ζ = 1/4": [88, 114, 120, 146, 160, 172, 186, 193, 202, 226, 234, 235, 252, 266, 284, 323, 328, 666, 670, 1302, 2037], "ζ = 1/3*": [104, 104, 131, 168, 168, 173, 177, 193, 193, 229, 239, 239, 249, 249, 289, 324, 324, 669, 669, 1302, 2029], "ζ = 1/2": [92, 100, 110, 117, 163, 189, 192, 205, 208, 210, 224, 240, 264, 269, 277, 305, 343, 665, 672, 1302, 2037]}, "(0, 0, ζ)": {"ζ = 0": [0, 0, 0, 69, 69, 189, 211, 211, 229, 229, 236, 236, 262, 274, 274, 291, 369, 663, 663, 1303, 2185], "ζ = 1/8*": [5, 5, 30, 69, 69, 182, 211, 211, 228, 228, 236, 236, 266, 273, 273, 291, 369, 663, 663, 1303, 2185], "ζ = 1/4*": [9, 9, 59, 68, 68, 165, 211, 211, 227, 227, 238, 238, 273, 273, 274, 291, 367, 663, 663, 1303, 2185], "ζ = 3/8*": [12, 12, 68, 68, 87, 143, 211, 211, 226, 226, 240, 240, 272, 272, 279, 292, 366, 663, 663, 1303, 2185], "ζ = 1/2": [13, 13, 67, 67, 108, 123, 211, 211, 226, 226, 240, 240, 272, 272, 281, 293, 365, 663, 663, 1303, 2185]}}, "density_of_states": {"bin_width_cm-1": 200, "percent_of_modes": [34, 47, 0, 10, 0, 0, 5, 0, 0, 0, 5]}, "mean_frequency_cm-1": 389, "mean_frequency_by_element_cm-1": {"Sr": 141, "C": 846, "N": 545, "F": 251}, "debye_temperature_of_the_mean_frequency_K": 745, "widest_gap_cm-1": 726, "branch_groups": [{"branches": 17, "range_cm-1": [0, 369], "kinetic_energy_percent": {"F": 35, "Sr": 35, "N": 24}}, {"branches": 2, "range_cm-1": [663, 672], "kinetic_energy_percent": {"C": 66, "N": 34}}, {"branches": 1, "range_cm-1": [1301, 1303], "kinetic_energy_percent": {"N": 100}}, {"branches": 1, "range_cm-1": [2029, 2185], "kinetic_energy_percent": {"C": 70, "N": 30}}], "zero_point_energy_meV_per_atom": 72.3, "vibrational_free_energy_meV_per_atom": {"50 K": 72, "100 K": 70, "200 K": 58, "298 K": 37, "600 K": -63, "1000 K": -249}, "vibrational_entropy_J_per_K_mol_atoms": {"50 K": 1.8, "100 K": 6.6, "200 K": 16.4, "298 K": 23.8, "600 K": 38.6, "1000 K": 50.4}, "isochoric_heat_capacity_J_per_K_mol_atoms": {"50 K": 3.9, "100 K": 10.6, "200 K": 17.2, "298 K": 19.6, "600 K": 22.4, "1000 K": 23.7}, "isochoric_specific_heat_at_298_K_J_per_g_K": 0.543, "mean_on_site_force_constant_N_per_m": {"Sr": 122, "C": 855, "N": 478, "F": 75}, "rms_displacement_along_one_axis_at_298_K_Å": null, "rms_displacement_along_one_axis_at_0_K_Å": null, "rms_displacement_by_axis_at_298_K_Å": null}, "ground_state": {"method": "r²SCAN", "program": "dft", "energy_above_hull_meV_per_atom": 7, "magnetic_order": "none"}, "notes_on_the_results": {"notes": ["The zone's boundary is listed only where a wave doubles the cell. The softest mode there has 71% of its kinetic energy on Sr, 15% on F and 13% on N, and moves the atoms mostly perpendicular to c.", "A mode at Γ or on the zone's boundary is too soft, beside the calculation's noise, to be sure of its frequency or that it's real, so the displacements are unsettled and may be far off, and the sums at 50 to 200 K are less sure than the rest."]}, "run_times": {"this_property": ["r²SCAN single point, 9 runs (7 atoms, 192 k-points): 5 to 12 s each on 4 vCPUs (AMD EPYC), summing to 95 s.", "r²SCAN single point, 46 runs: from 7 s (14 atoms, 96 k-points) to 19 s (28 atoms, 48 k-points) on 16 vCPUs, summing to 9.6 min.", "r²SCAN DFPT permittivity and Born charges with their ground state (7 atoms, 108 k-points, further k-points of its own for the field's response): 12 s on 4 vCPUs (AMD EPYC).", "phonopy, phonon spectrum and thermal properties from given force constants (7 atoms): 2 s on 4 vCPUs (AMD EPYC).", "phonopy, phonon density of states from given force constants (7 atoms): 2 s on 4 vCPUs (AMD EPYC).", "phonopy, phonon dispersion from given force constants (7 atoms): 1 s on 4 vCPUs (AMD EPYC).", "Together these used 2.7 vCPU-hours."]}}